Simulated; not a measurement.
{"property": "core-level binding energies and their shifts (XPS)", "surface": "bare NiSi(010), in the setting Pnma, whose b is the shortest axis", "species": "SiH2I2 (diiodosilane), adsorbed whole. 2 of its I are each bonded to 1 Si of the surface; its Si is bonded to 1 Si of the surface.", "structure_from": "r²SCAN+rVV10 in our DFT code relaxed it, after a search with a learned potential. It's the lowest structure found in which the adsorbate stays whole, but the search also met a lower product of a reaction. In that functional it lies at -2.45 eV from the clean slab and the free adsorbate.", "series": ["Core levels after adsorption of the disubstituted silanes, SiH2X2, on bare NiSi(010), in the setting Pnma, whose b is the shortest axis, changing the group X", "Core levels after adsorption of SiH2I2 on bare silicides and aluminides, changing the compound"], "slab": "The slab was cut from the bulk crystal, with 5 atomic layers. The lowest 2 are held at the bulk's places. Here its cell has 40 Ni, 41 Si, 2 H and 2 I in all, on 1.13 nm², which makes 0.89 of the added species per nm². This five-layer slab takes a (1×2) distortion of up to 0.5 Å, which is calculated and not a measured one, and an adsorbate can change it. The clean face is metastable, as a rearranged form of a slab of 80 atoms lies about 0.1 eV lower in r²SCAN+rVV10.", "definition": "A binding energy is the energy that takes one electron out of that atom's core shell, with the other electrons relaxed and the nuclei held, as in the main line of an X-ray photoelectron spectrum (XPS). It counts from the Fermi level. For a shift from a gas, the clean face's work function is added. A shift is this line less the other, so that a positive one is a higher binding energy. Its initial-state part is the change in the depth of the shell's Kohn–Sham level without a hole, and its final-state part is the rest, which is negative where the hole is better screened. Satellites, multiplets and vibrations are left out.", "method": "Plane-wave PAW DFT in VASP 6.6.1, in r²SCAN, RPBE and PBEsol, all on that one structure, with a cutoff of 450 eV, real-space projectors, Gaussian smearing of 0.15 eV, a shifted 3×3 mesh, and the Coulomb kernel cut off across the vacuum. The PAW files are Ni, Si_GW, H and I. Each energy is the difference of two self-consistent total energies, with and without the hole (ΔSCF). The hole is spherical and has no spin, and the rest of the core is frozen. The runs have no spin. The electron goes to the Fermi level. Our own classical correction, for a charge and its mirror image with the calculated dipole, takes out the repulsion of the hole's periodic images. Charges are Bader's, from critic2, and count the hole's own. They're only a rough guide to a shift, since a hole makes its atom's basin swell, and the border between two atoms of one element moves easily. So a species' gain of Bader electrons overstates what the hole draws from the slab, most of all where its atom is bonded to the surface. A bond here is a distance within about 0.4 Å of the sum of two covalent radii.", "scale": "The calculation gives only differences, so each functional is made to match one measured line of each element, which no shift depends on: Si 2p3/2 at 107.1 eV in SiH4 gas (our estimate from the 107.3 eV that Ozaki et al., 2016 give for Si 2p, which we take for the doublet's centre); I 3d5/2 at 627.56 eV in HI gas (as given by Beach, 1985); Ni 2p3/2 at 852.8 eV from the Fermi level in NiAl (as given by Hsu et al., 1988).", "known_errors": "Our lab check was on faces of metals, clean and with atoms or small molecules. r²SCAN missed 19 measured shifts of the substrate's own top atoms by 0.07 eV on average, or 20% of their mean size (RPBE by 0.06 eV and PBEsol by 0.06 eV), and by 0.1 at most, and had the right sign in 15 of the 15 of 0.2 eV or more. It missed 34 binding energies by 0.20 eV on average, or 0.05% (RPBE by 0.26 eV and PBEsol by 0.27 eV), and by 0.7 at most. In a change of those from one species or surface to another it missed by 0.29 eV, or 23% of the changes' mean size. That met our own marks. It had no case like this one, with such a species on this sort of substrate, so these values' errors may be larger. The scale of Ni is set in a metallic crystal, and carries over to other materials less well. On such scales r²SCAN's binding energies of gases were off from measurements by -0.1 to +0.1 eV for Sn, -1.2 to -0.3 eV for Ti, -1.1 to -0.3 eV for Cr, +0.3 to +0.4 eV for Fe and +0.2 to +0.9 eV for Co (at most 0.3%), and no other element was tested. A distance between such a line and another element's has that error too, and shifts between like compounds should be surer. On the molecules by which we chose the PAW files, r²SCAN's shifts differed on average from those of all-electron PySCF, whose whole core relaxes, by 0.18 eV for Si (7%; 6 molecules; 0.11 eV in the final-state part alone), 0.05 eV for I (1%; 3 molecules; 0.32 eV in the final-state part alone) and 0.08 eV for Ni (8%; 3 molecules; 0.23 eV in the final-state part alone). In tests on Al, Cu or Ru, a line moved by 0.02 eV on average and 0.07 at most with the holes twice as far apart, at the same coverage (6 holes, in PBEsol); by 0.01 eV on average and 0.02 at most with a finer k-mesh (6 holes, in PBEsol); by 0.04 eV on average and 0.14 at most with a cutoff of 600 eV and exact projectors (6 holes, in r²SCAN). At the top of a tall species the holes' distance moved one by 0.11 eV. No thicker slab of a metal was tested. No shift of a surface species from a free molecule was checked against measurements, and such a one also has the error of the face's vacuum level. The lines are for this coverage, and include the field of the species in the other cells. In three PBEsol tests outside metals, a quarter of the coverage moved a line by 0.14 to 0.37 eV, or 14 to 27% of the species' change to the vacuum level. A line also depends on its structure: bonds 0.02 Å shorter moved one molecule's Hf 4f by 0.22 eV.", "doubts_on_the_structure": ["It counts as whole, but has 1 I–Si bond stretched by over 18%, and so has gone part of the way to a reaction."], "substrate": {"about": "Its own lines are of a hole in a supercell of 96 atoms of the bulk crystal, at the slab's calculated lattice. The scales' crystals have lattices of their own, so even a pure metal's line can differ a little from the one that sets its scale.", "binding_energy_eV": {"Ni 2p3/2": {"r²SCAN": 853.74, "RPBE": 853.68, "PBEsol": 853.66}, "Si 2p3/2": {"r²SCAN": 99.57, "RPBE": 99.68, "PBEsol": 99.77}}, "clean_face's_work_function_eV": {"r²SCAN": 4.72, "RPBE": 4.54, "PBEsol": 4.73}, "work_function_with_the_species_in_r²SCAN_eV": 4.52}, "lines": [{"line": "Si 2p3/2", "atom": "Si1", "which_is": "Si in SiH2I2, bonded to 2 H and I, and to Si of the surface", "atoms_like_it_with_itself": 1, "bond_lengths_ang": {"H": [1.48, 1.49], "I": [2.73], "surface Si": [2.38]}, "height_over_the_clean_face's_outermost_heavy_atom_ang": 2.2, "binding_energy_eV": {"r²SCAN": 100.43, "RPBE": 100.41, "PBEsol": 100.42}, "shifts": [{"from": "the substrate's own line", "eV": {"r²SCAN": 0.86, "RPBE": 0.73, "PBEsol": 0.66}, "initial-state_part_in_r²SCAN_eV": 0.32, "final-state_part_in_r²SCAN_eV": 0.54}, {"from": "free SiH2I2's Si bonded to 2 H and 2 I", "eV": {"r²SCAN": -2.87, "RPBE": -2.9, "PBEsol": -2.81}, "initial-state_part_in_r²SCAN_eV": -0.36, "final-state_part_in_r²SCAN_eV": -2.51}], "in_r²SCAN": {"bader_charge_without_and_with_the_hole_e": [1.45, 0.51], "species'_gain_of_bader_electrons_with_the_hole": 0.96, "correction_for_the_hole's_images_already_included_eV": -0.01}}, {"line": "I 3d5/2", "atom": "I2", "which_is": "I in SiH2I2, bonded to Si, and to Si of the surface", "atoms_like_it_with_itself": 1, "bond_lengths_ang": {"Si": [2.73], "surface Si": [2.7]}, "height_over_the_clean_face's_outermost_heavy_atom_ang": 2.4, "binding_energy_eV": {"r²SCAN": 619.89, "RPBE": 619.9, "PBEsol": 619.88}, "shifts": [{"from": "free SiH2I2's I bonded to Si", "eV": {"r²SCAN": -2.03, "RPBE": -2.15, "PBEsol": -2.04}, "initial-state_part_in_r²SCAN_eV": 0.68, "final-state_part_in_r²SCAN_eV": -2.71}], "in_r²SCAN": {"bader_charge_without_and_with_the_hole_e": [-0.44, 0.01], "species'_gain_of_bader_electrons_with_the_hole": 0.64, "correction_for_the_hole's_images_already_included_eV": -0.01}}, {"line": "I 3d5/2", "atom": "I3", "which_is": "I in SiH2I2, bonded to Si of the surface", "atoms_like_it_with_itself": 1, "bond_lengths_ang": {"surface Si": [2.62]}, "height_over_the_clean_face's_outermost_heavy_atom_ang": 2.4, "binding_energy_eV": {"r²SCAN": 619.66, "RPBE": 619.68, "PBEsol": 619.67}, "shifts": [{"from": "free SiH2I2's I bonded to Si", "eV": {"r²SCAN": -2.26, "RPBE": -2.37, "PBEsol": -2.25}, "initial-state_part_in_r²SCAN_eV": 0.44, "final-state_part_in_r²SCAN_eV": -2.7}], "in_r²SCAN": {"bader_charge_without_and_with_the_hole_e": [-0.45, 0.01], "species'_gain_of_bader_electrons_with_the_hole": 0.63, "correction_for_the_hole's_images_already_included_eV": -0.02}}, {"line": "Si 2p3/2", "atom": "Si4", "which_is": "surface Si bonded to 4 Ni and Si, and to I of the species", "atoms_like_it_with_itself": 2, "bond_lengths_ang": {"Ni": [2.25, 2.35, 2.36, 2.4], "Si": [2.44], "species I": [2.7]}, "height_over_the_clean_face's_outermost_heavy_atom_ang": 0.0, "binding_energy_eV": {"r²SCAN": 99.64, "RPBE": 99.71, "PBEsol": 99.83}, "shifts": [{"from": "the substrate's own line", "eV": {"r²SCAN": 0.08, "RPBE": 0.04, "PBEsol": 0.07}, "initial-state_part_in_r²SCAN_eV": 0.14, "final-state_part_in_r²SCAN_eV": -0.06}], "in_r²SCAN": {"bader_charge_without_and_with_the_hole_e": [0.45, -0.34], "correction_for_the_hole's_images_already_included_eV": 0.0}}, {"line": "Si 2p3/2", "atom": "Si5", "which_is": "surface Si bonded to 4 Ni and Si, and to Si of the species", "atoms_like_it_with_itself": 1, "bond_lengths_ang": {"Ni": [2.28, 2.41, 2.41, 2.42], "Si": [2.49], "species Si": [2.38]}, "height_over_the_clean_face's_outermost_heavy_atom_ang": 0.2, "binding_energy_eV": {"r²SCAN": 99.25, "RPBE": 99.36, "PBEsol": 99.47}, "shifts": [{"from": "the substrate's own line", "eV": {"r²SCAN": -0.32, "RPBE": -0.32, "PBEsol": -0.29}, "initial-state_part_in_r²SCAN_eV": -0.33, "final-state_part_in_r²SCAN_eV": 0.01}], "in_r²SCAN": {"bader_charge_without_and_with_the_hole_e": [0.39, -0.68], "correction_for_the_hole's_images_already_included_eV": 0.0}}], "agreement_of_the_functionals": {"shifts_whose_sign_they_agree_on": 5, "shifts_whose_sign_they_disagree_on": 0, "other_shifts_within_0.1_eV_of_zero_in_one_or_more": 1, "their_mean_span": "0.10 eV, or 7% of the shifts' mean size"}, "clean_face's_top_atoms'_binding_energies_in_r²SCAN_eV": ["Si bonded to 4 Ni and Si, 0.0 Å deep: 98.99", "Si bonded to 5 Ni, 0.0 Å deep: 99.49", "Si bonded to 6 Ni and Si, 1.7 Å deep: 99.35"], "structure": {"about": "In Å, with z along the outward normal. The atoms with lines are numbered, and the rest of the species and the slab's nearest atoms follow.", "cell_ang": [[10.179, 0.0, 0.0], [0.0, 11.095, 0.0], [0.0, 0.0, 21.0]], "atoms": ["Si1 0.00 0.00 0.00", "I2 2.71 0.24 0.19", "I3 -2.89 0.31 0.27", "Si4 2.23 1.42 -2.19", "Si5 -0.33 -1.22 -2.02", "H -0.06 1.49 -0.07", "H -0.07 -0.57 1.36", "Ni 0.50 2.85 -2.17", "Ni -2.02 -2.75 -2.15", "Ni 0.63 0.37 -3.56", "Ni 3.09 3.61 -2.32", "Ni 3.17 -0.25 -3.64", "Ni -1.90 -0.23 -3.55", "Ni 0.52 -3.47 -2.28", "Si 4.12 1.97 -3.62", "Si 1.51 -1.83 -3.59", "Si -2.93 1.38 -2.13", "Si 1.47 3.85 -3.87", "Si -1.06 -3.70 -3.88", "Si 2.23 0.89 -5.40", "Si -0.30 -0.75 -5.37", "Si -1.00 1.96 -3.60", "Si -3.46 -1.88 -3.63", "Si 4.76 -1.35 -2.29"]}, "run_times": ["the ground state of a slab in VASP, in PBEsol and then RPBE and then r²SCAN (85 atoms): 1,588 s on 16 vCPUs (AMD EPYC).", "a core hole of a slab in VASP, in PBEsol and then RPBE and then r²SCAN, 5 runs (85 atoms): 1,364 to 1,634 s each on 16 vCPUs (AMD EPYC, Intel Xeon)."]}